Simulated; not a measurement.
{"formula": "Mn2FeV3(PO4)6", "space_group": "P1", "property": "refractive index and optical absorption", "method": {"name": "r²SCAN+U by independent particles, moved to HSE06's gap, without excitons, local fields, phonons or spin–orbit coupling", "program": "dft", "known_error": "We have no test on magnets, and in our tests on 54 other crystals with direct gaps over 1.2 eV, it missed the refractive index measured below the gap by 3% on average."}, "notes": ["HSE06 can hold up moments and open a false gap in a compound that is really a metal, as many with one d electron or a mixed valence are.", "The onsets share the error of HSE06's gap. In our tests on 44 magnetic insulators of 3d metals, HSE06 missed the measured gap, mostly an edge of absorption, by 0.7 eV on average, and was usually too wide.", "The remaining notes are on the crystal's structure and ground state.", "In our tests on oxides, the gap in r²SCAN with a U missed measured ones by 0.5 eV on average, and was about as often too wide as too narrow.", "r²SCAN+U can choose the wrong magnetic order, or give one to a crystal that really has none.", "With a U, an order of the d orbitals can distort a crystal far more than it really does."], "caution": "Some of these results are doubtful; see the notes after them.", "structure": {"cell": {"a": 8.498, "b": 8.506, "c": 8.525, "alpha": 60.18, "beta": 60.32, "gamma": 60.31}, "sites": [["Mn", "1a", 0, 0, 0], ["Mn", "1a", 0.499, 0.5, 0.4973], ["Fe", "1a", 0.8542, 0.8554, 0.8543], ["V", "1a", 0.1432, 0.1444, 0.1434], ["V", "1a", 0.3549, 0.3563, 0.3548], ["V", "1a", 0.6426, 0.641, 0.6405], ["P", "1a", 0.0424, 0.4576, 0.7489], ["P", "1a", 0.2486, 0.9607, 0.5402], ["P", "1a", 0.4563, 0.7508, 0.0418], ["P", "1a", 0.5401, 0.2497, 0.9601], ["P", "1a", 0.749, 0.0424, 0.4564], ["P", "1a", 0.9593, 0.5406, 0.2475], ["O", "1a", 0.0054, 0.3817, 0.1786], ["O", "1a", 0.0131, 0.6183, 0.801], ["O", "1a", 0.0643, 0.262, 0.9149], ["O", "1a", 0.0865, 0.9522, 0.7325], ["O", "1a", 0.1171, 0.4934, 0.3189], ["O", "1a", 0.1806, 0.0066, 0.3809], ["O", "1a", 0.2379, 0.4334, 0.5836], ["O", "1a", 0.2601, 0.9164, 0.0677], ["O", "1a", 0.3197, 0.1186, 0.4934], ["O", "1a", 0.381, 0.1821, 0.0038], ["O", "1a", 0.4115, 0.7669, 0.5494], ["O", "1a", 0.4314, 0.5845, 0.2378], ["O", "1a", 0.4872, 0.7014, 0.8798], ["O", "1a", 0.4935, 0.3202, 0.1176], ["O", "1a", 0.5505, 0.4127, 0.766], ["O", "1a", 0.5836, 0.2385, 0.4323], ["O", "1a", 0.6171, 0.8022, 0.0145], ["O", "1a", 0.6974, 0.8807, 0.4864], ["O", "1a", 0.7332, 0.0876, 0.951], ["O", "1a", 0.7656, 0.5494, 0.4087], ["O", "1a", 0.8013, 0.0123, 0.6174], ["O", "1a", 0.8812, 0.4904, 0.6945], ["O", "1a", 0.9149, 0.0664, 0.2612], ["O", "1a", 0.9521, 0.7335, 0.0851]], "relaxed_in": "r²SCAN+U (U = 1.7 eV on Mn, 2.5 eV on Fe and 1 eV on V)", "starting_structure": "a calculated one from the Materials Project"}, "values": {"refractive_index_at_long_wavelengths": 1.89, "electronic_permittivity": 3.56, "refractive_index_at_589_nm": 1.73, "refractive_index_at_589_nm_by_polarisation": {"at 27° from c": 1.52, "at 57° from b": 1.75, "at 25° from a": 1.91}, "birefringence_at_long_wavelengths": 0.033, "birefringence_at_589_nm": 0.393, "abbe_number": null, "onset_of_direct_absorption_at_1_per_μm_eV": 1.83, "onset_above_band_gap_eV": 0.01, "onset_of_direct_absorption_at_10_per_μm_eV": 1.84, "direct_absorption_at_589_nm_per_μm": 2.7, "efficiency_of_an_ideal_solar_cell_0.5_μm_thick_by_direct_absorption_percent": 16.7}, "ground_state": {"method": "r²SCAN+U", "program": "dft", "energy_above_hull_meV_per_atom": 0, "magnetic_order": "antiferromagnetic", "kind_of_order_is_decided_in_this_method": false}, "notes_on_the_results": {"notes": ["Every transition is moved up by 1.29 eV, which makes the least direct gap 1.83 eV, as in HSE06. That is also its band gap, to within 0.02 eV.", "The transition across r²SCAN+U's least direct gap is weak: its Kane energy 2|p|²/m is 0.01 eV, as a mean over polarisations. No transition at that point up to 3.0 eV higher has a mean Kane energy of 1 eV. But absorption is strong just above that gap, so the transition across the least direct gap doesn't describe the edge.", "Up to 9 eV, the mean ε₂, smoothed, has peaks of 0.48 at 3.1 eV, 2.3 at 4.1 eV, 2.4 at 4.9 eV and 1.7 at 6.3 eV.", "Light of 589 nm lies above the direct gap, so the index there is the real part of a complex one, which we haven't tested and which can change fast with the wavelength. The mean index rises by 0.0810 from 656 to 486 nm, for an Abbe number of 9.0, which doesn't count, since the crystal absorbs at or near those wavelengths.", "Sunlight (AM1.5G) offers 19.2 mA/cm² above the band gap of 1.82 eV, of which a film 500 nm thick on a mirror, with no reflection at its front, absorbs 12.0. With only the radiative loss of a perfect absorber with that gap, a film's efficiency would be 16.7%. That is as uncertain as the absorption near the edge.", "The shift exceeds the gap that it corrects, so the strength of the absorption near the edge is uncertain. Where that absorption is strong, the index is uncertain too, even at long wavelengths. In a magnet one shift for all transitions is crude, and those within an ion's own shell, which colour many such crystals, are missing.", "The remaining notes are on the crystal's structure and ground state.", "The crystal's structure is within 0.1 Å of space group R3.", "The crystal's relaxation began in space group R3 with 36 atoms in the primitive cell, and didn't keep that symmetry.", "The magnetic order is undecided, since the lowest states are too close to rank with confidence."]}, "run_times": {"this_property": ["HSE06 single point with band energies (72 atoms, 6 k-points, bands at 8 k-points, spin-polarised): 5.6 min on 32 vCPUs (AMD EPYC).", "r²SCAN+U single point with independent-particle optics, 2 runs (72 atoms, 96 k-points, spin-polarised): 12 min (1 k-point for the optics, 149 empty bands) and 2.8 h (256 empty bands) on 32 vCPUs (AMD EPYC).", "Together these used 100 vCPU-hours."]}}